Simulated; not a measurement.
{"formula": "Ca2Ru3Ir2B4", "space_group": "Fmmm", "property": "Mössbauer parameters", "of": {"nucleus": "193Ir"}, "method": {"name": "r²SCAN", "program": "dft", "known_error": "These runs use's own PAW data, which differ from the ground state's."}, "notes": ["Spin–orbit coupling is left out, which can move the gradients at and beside Ir. In our tests it moved some heavy elements' by next to nothing, and Bi's in Bi₂Se₃ by over half."], "structure": {"cell": {"a": 5.542, "b": 9.741, "c": 11.256}, "sites": [["Ca", "8i", 0, 0, 0.3579], ["Ru", "4a", 0, 0, 0], ["Ru", "8f", 0.25, 0.25, 0.25], ["Ir", "8e", 0.25, 0.25, 0], ["B", "16m", 0, 0.1653, 0.132]], "relaxed_in": "r²SCAN", "starting_structure": "a calculated one, made by putting other elements into a structure from the Materials Project or the Crystallography Open Database and relaxing it with the learned potential PET-OMat"}, "values": {"sites": {"Ir": {"isomer_shift_mm_per_s": 0.01, "quadrupole_splitting_mm_per_s": 3.62, "Vzz_1e21_V_per_m2": 23.1, "asymmetry": 0.31, "Vzz_axis": "at 88° to its shortest bond (to B)"}}}, "ground_state": {"method": "r²SCAN", "program": "dft", "energy_above_hull_meV_per_atom": 66, "magnetic_order": "none"}, "notes_on_the_results": {"notes": ["The parameters are for atoms at rest. Velocities are for the γ ray of 73 keV. The splitting has the sign of eQVzz, for the ground level's tabulated quadrupole moment Q of +751 mb (Stone, IAEA, INDC(NDS)-0833, 2021).", "By Löwdin's projections in the DFT code, Ir's d orbitals hold 7.87 electrons, and dxy + dx²−y² − (dxz + dyz)/2 − dz² is −0.38, with z along the axis of Vzz. These counts move charge from anions to cations, so they compare only between sites with like neighbours, and to about 0.03 electron. A positive imbalance makes Vzz more positive, but uneven p orbitals, which aren't counted, often outweigh it.", "The isomer shift is against Ir metal, from the density at the nucleus by a straight line that is fitted to the measured shifts of 7 sites. So few sites make the known error itself unsure, and five of them are complex ions, which we calculated in salts of our own choice."]}, "run_times": {"this_property": ["r²SCAN single point with electric field gradients (11 atoms, 1,372 k-points): 97 s on 4 vCPUs (Intel Xeon).", "r²SCAN single point with electric field gradients on a coarser k-mesh as a check (11 atoms, 675 k-points): 57 s on 4 vCPUs (Intel Xeon).", "r²SCAN single point (11 atoms, 675 k-points): 13 s on 16 vCPUs (Intel Xeon).", "Together these used 14 vCPU-minutes."]}}